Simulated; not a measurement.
{"formula": "Sr3Ir2Ga2", "space_group": "Pbcm", "property": "relaxed structure and formation energy", "method": {"name": "r²SCAN", "program": "our DFT code", "known_error": "On alloys and other crystals with few anions or none in our tests, it missed measured formation enthalpies by 0.05 eV per atom and volumes by 1.5% on average. Its competing phases and elements may have used any of our builds. Put on one zero, their energies agreed within 0.13 meV per atom in nine of ten, but about one magnetic run in fifty ended in another state."}, "notes": ["A learned potential took the relaxation's first steps, and DFT finished it. No distortion of lower symmetry was looked for, except any that an order of spins or orbitals brings, so the crystal may be unstable against one.", "The values with spin–orbit coupling rest on a further run, with no atom moved. All the others leave it out. In our tests on six compounds, our DFT code and VASP differed by 0.01 eV per atom on average in the coupling's effect on the formation energy.", "The hull is built from a list of measured and predicted phases of these elements, in the same method. Most of those were relaxed by a learned potential and then loosely by DFT, which in a few left the potential's cell as it was.", "In our tests the cohesive energies of 22 transition metals missed by 0.4 eV per atom on average, and a compound carries its elements' errors in proportion.", "The states at the Fermi level are averaged over about 0.1 eV.", "A label such as Sr1 counts that element's sites, in the structure's order.", "The formation energy is relative to fcc Sr (ferromagnetic in r²SCAN, unlike the real metal; the moments lower that metal by about 8 meV per Sr atom), fcc Ir and α-Ga.", "Our list of phases has no other structure of this formula, so none was compared."], "structure": {"cell": {"a": 6.105, "b": 8.105, "c": 14.032}, "sites": [["Sr", "4d", 0.1339, 0.2344, 0.25], ["Sr", "8e", 0.3602, 0.6064, 0.5974], ["Ir", "8e", 0.1366, 0.5236, 0.0915], ["Ga", "4c", 0.0834, 0.25, 0], ["Ga", "4d", 0.3166, 0.5816, 0.25]], "relaxed_in": "r²SCAN", "before_relaxation": {"source": "a calculated one from the Alexandria database", "space_group": "Pbcm", "cell": {"a": 6.137, "b": 8.175, "c": 14.146}, "sites": [["Sr", "4d", 0.1321, 0.2357, 0.25], ["Sr", "8e", 0.3594, 0.6066, 0.5975], ["Ir", "8e", 0.1375, 0.524, 0.0919], ["Ga", "4c", 0.0858, 0.25, 0], ["Ga", "4d", 0.3193, 0.5825, 0.25]]}}, "values": {"formation_energy_eV_per_atom": -0.524, "energy_above_hull_meV_per_atom": 26, "cohesive_energy_eV_per_atom": 4.14, "band_gap_eV": 0.0, "states_at_fermi_level_per_eV_per_atom": 0.37, "unenhanced_sommerfeld_coefficient_mJ_per_K2_per_mol_of_atoms": 0.87, "density_g_per_cm3": 7.53, "volume_Å3_per_atom": 24.8, "magnetic_order": "none", "formation_energy_with_spin_orbit_eV_per_atom": -0.507, "band_gap_with_spin_orbit_eV": 0.0, "states_at_fermi_level_with_spin_orbit_per_eV_per_atom": 0.41, "dimensions_of_bonding": 3, "is_polar": false, "nearest_neighbours_Å": {"Ir–Ga": 2.53, "Sr–Ga": 3.02, "Sr–Ir": 3.06}, "neighbours": {"Sr1": "5 Ga (2 at 3.02 to 3.03 and 3 at 3.52 to 3.58 Å), 4 Ir (2 at 3.23 and 2 at 3.26 Å) and 6 Sr (2 at 3.76, 2 at 3.92 and 2 at 3.97 Å)", "Sr2": "4 Ir at 3.06 to 3.30 Å, 5 Ga at 3.25 to 3.84 Å and 5 Sr at 3.59 to 3.97 Å", "Ir": "3 Ga (1 at 2.53, 1 at 2.58 and 1 at 2.61 Å), 6 Sr at 3.06 to 3.30 Å and 1 Ir at 3.08 Å", "Ga1": "4 Ir (2 at 2.58 and 2 at 2.61 Å) and 8 Sr at 3.25 to 3.84 Å", "Ga2": "2 Ir at 2.53 Å (124° apart) and 7 Sr at 3.02 to 3.58 Å"}, "lowest_mixture_of_other_formulas": [{"formula": "Sr2IrGa", "space_group": "R3m", "share_of_atoms": 0.571, "formation_energy_eV_per_atom": -0.507, "structure_is_from": "OQMD"}, {"formula": "SrIrGa", "space_group": "P4/nmm", "share_of_atoms": 0.429, "formation_energy_eV_per_atom": -0.608, "structure_is_from": "OQMD"}], "energy_above_that_mixture_meV_per_atom": 26}, "notes_on_the_results": {"notes": ["No lower state came from starting with parallel or opposed spins."]}, "run_times": {"relaxation_and_ground_state": ["The learned potential PET-MAD, first guess at the structure, which DFT may not use (28 atoms): 16 s on 4 vCPUs (Intel Xeon).", "Our DFT code, r²SCAN single point (28 atoms, 18 k-points, spin-polarised): 75 s on 4 vCPUs (Intel Xeon).", "Our DFT code, r²SCAN single point, 9 runs: from 13 s (28 atoms, 48 k-points, light settings) to 45 s (28 atoms, 48 k-points, spin-polarised, light settings) on 16 vCPUs, summing to 4.2 min.", "Our DFT code, r²SCAN relaxation (28 atoms, 60 k-points, 6 steps): 21 s on 16 vCPUs (AMD EPYC).", "Our DFT code, r²SCAN single point with band energies (28 atoms, 105 k-points, bands at 84 k-points): 59 s on 16 vCPUs (Intel Xeon).", "Our DFT code, r²SCAN single point with density of states (28 atoms, 30 k-points, 240-point k-mesh for the density of states): 58 s on 16 vCPUs (Intel Xeon).", "Our DFT code, r²SCAN+SOC single point with density of states (28 atoms, 30 k-points, 240-point k-mesh for the density of states): 97 s on 16 vCPUs (Intel Xeon).", "Together these used 2.3 vCPU-hours."]}}